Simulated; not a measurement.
{"material": "amorphous SiO₂/largely crystalline HfO₂ with an oxide layer of Pr", "family": "dipole layers between amorphous silica and largely crystalline hafnia", "design": {"dopant": "Pr", "codopant": null, "share": 50}, "added_cations_1e14_per_cm2": {"Pr": 7.26}, "method": "Learned potentials made this structure. NEP89 quenched the two films, and PET-MAD relaxed them, and then, with every mass set to 25 u, melted the middle of the stack at 5000 K, held it at 3200 K for 4.5 ps, cooled it to 1400 K in 9 ps and then to 100 K, and relaxed it. r²SCAN in our DFT code at 500 eV (PAW, Γ point, dipole correction) then relaxed it for up to 12 steps, towards 0.12 eV/Å. Atoms tagged 0 stayed where the potentials put them, and those tagged 2 moved as one body. The undoped stacks' and crystalline oxides' values were calculated beforehand in our DFT code, with the same PAW files. A threshold shift is the vacuum step of a blank, which is the same stack with a layer of HfO₂, less this stack's. The learned potential is poor for open 4f shells, so it melted La in place of Pr, and only the DFT relaxation tells the two apart. There Pr is trivalent, with its 4f electrons held in the core, so their levels are left out of the gap.", "check_against_measurements": "This method missed its check: for six elements, differences between mean shifts were 0.32 V off, where 0.25 was allowed and predicting no change gives 0.44. That supports a large change's direction, and not its size. The other quantities are unchecked. No measured shift was compared for Pr.", "limits": "There is no silicon channel, gate metal or fixed charge, and the layer was put at the interface by hand. The potentials have no explicit long-range electrostatics. PET-MAD's energies favour large dipoles more than r²SCAN's do, so it probably exaggerates differences between layers. The slab's free faces can set its gap. The melt's height is fixed by an assumed volume for each oxide, which the added thickness mostly repeats.", "note": "This is one small glass. Its step scatters from glass to glass by 0.6 to 1.2 V, depending on the layer, so only the mean of many is a prediction. A state's shares are as our DFT code divides it among the atoms, and another division would give other shares.", "caution": "Some of these results are doubtful; see the notes after them.", "zero_of_the_shifts": "The blank only adds HfO₂ to HfO₂, which should shift nothing, yet its vacuum step lies 0.26 ± 0.05 V from that of the stack with no layer, for an unknown cause. So the zero of these shifts is unsure by about that much, and those from the blank were mostly more negative than the measured ones.", "threshold_shift_of_all_cells_V": {"mean": -0.682, "standard_error": 0.071, "cells": 128, "mean_from_the_stack_with_no_layer": -0.417}, "r2SCAN": {"vacuum_step_hafnia_less_silica_eV": -0.872, "slab_gap_eV": 3.759, "highest_filled_state_shares": {"O": 0.94, "Si": 0.0, "Hf": 0.05, "Pr": 0.0}, "lowest_empty_state_shares": {"O": 0.44, "Si": 0.0, "Hf": 0.26, "Pr": 0.31}, "threshold_shift_V": -0.721, "largest_force_left_eV_per_angstrom": 0.798, "dopants": {"Pr": {"effective_coordination_number": 5.63, "oxygen_bond_angstrom": 2.418, "share_of_its_oxygens_on_Si": 0.33, "share_of_its_oxygens_on_Hf": 0.69}}, "Si_O_Si_bridges": 42, "oxygens_on_one_Si": 12, "O_O_bonds": 0}, "structure_from_the_learned_potentials": {"cell_angstrom": [10.5, 10.5, 29.0], "elements": "O O O Si O Si O Si O O O Si Si O Si O Si O O Si O O O Si Si O O O Si Si O Si O Si O Si O Si O Si O O Si O Si O O O O Si O O O O O O O O O O Si O Si O Si O O O O O Si O O O O O Hf O Hf Hf Hf Hf O O O O Hf O O Hf O O Hf O O Hf O O Hf O O O Hf O O O O Hf O Hf Hf O O O Hf O Hf O Hf O Hf O O Hf O O O O O O O O O O Hf Hf O Hf O Hf O O Hf O Pr O Pr Pr O O O Pr Pr O O O O O Pr O Pr O Pr O", "tags": "00010110010111000001011011011100011010101001101101001010110000110101000111112111221121212222221222112111212122122211121211122221211211212212211211111111111111111111", "positions_angstrom": [[5.747, 2.725, 7.496], [1.735, 3.892, 5.527], [0.318, 4.396, 7.674], [6.163, 3.141, 9.008], [6.294, 5.914, 7.356], [6.883, 6.648, 11.344], [2.072, 3.897, 9.674], [0.259, 4.372, 6.046], [9.318, 0.576, 5.265], [8.721, 1.818, 16.211], [5.131, 6.697, 5.26], [0.279, 8.587, 11.739], [0.874, 4.844, 9.157], [10.158, 4.577, 13.002], [8.843, 1.992, 5.926], [10.344, 5.91, 5.643], [7.461, 5.685, 8.458], [9.013, 8.357, 5.905], [1.593, 8.544, 7.629], [5.773, 9.263, 11.418], [6.5, 4.325, 5.305], [5.565, 9.011, 9.798], [9.61, 9.68, 11.901], [5.953, 2.95, 5.907], [1.618, 7.928, 9.096], [4.503, 8.86, 15.424], [3.918, 0.04, 8.492], [10.187, 5.049, 10.307], [9.759, 5.53, 11.822], [4.272, 8.968, 8.839], [9.634, 3.344, 5.436], [9.035, 6.769, 6.107], [1.346, 0.962, 8.298], [3.439, 3.55, 10.58], [5.52, 6.182, 12.016], [6.416, 5.857, 5.726], [0.558, 8.532, 10.128], [2.049, 9.017, 6.147], [6.727, 1.946, 9.933], [10.226, 0.905, 8.328], [7.107, 6.536, 9.766], [4.352, 7.884, 7.599], [3.193, 3.701, 6.255], [1.539, 6.332, 9.04], [7.193, 2.424, 16.383], [0.735, 9.336, 5.289], [3.07, 8.307, 9.766], [6.286, 0.221, 11.801], [9.304, 1.963, 7.494], [6.951, 1.68, 11.534], [8.743, 6.346, 7.68], [9.842, 10.011, 7.602], [10.304, 7.069, 12.142], [4.4, 3.028, 5.342], [4.387, 9.008, 12.188], [3.531, 5.275, 6.736], [4.835, 3.817, 9.68], [3.415, 4.569, 11.836], [7.236, 1.981, 5.59], [2.794, 10.474, 6.254], [9.833, 9.723, 6.002], [7.792, 6.409, 5.152], [9.857, 0.786, 11.509], [8.526, 1.602, 11.966], [3.943, 6.858, 6.362], [9.836, 0.93, 9.88], [7.516, 4.09, 8.775], [0.735, 1.186, 12.208], [2.828, 7.73, 5.549], [3.059, 2.506, 7.377], [2.815, 0.906, 7.607], [7.006, 8.22, 11.824], [3.548, 1.666, 17.619], [6.275, 6.569, 15.336], [2.385, 8.105, 20.09], [1.33, 3.195, 15.499], [0.579, 5.586, 23.418], [6.216, 2.753, 12.436], [7.688, 8.779, 19.071], [5.125, 7.439, 16.659], [2.33, 8.25, 22.313], [7.578, 5.587, 23.418], [3.043, 0.458, 15.335], [1.601, 8.866, 12.641], [7.58, 6.839, 21.834], [9.341, 8.689, 20.193], [9.328, 8.25, 22.316], [9.412, 6.312, 15.707], [7.577, 4.115, 22.03], [5.826, 2.999, 22.32], [0.578, 9.365, 22.03], [9.327, 4.439, 23.845], [7.58, 0.334, 23.424], [7.576, 1.588, 21.842], [0.735, 1.87, 18.254], [0.579, 0.333, 23.424], [5.833, 9.687, 23.845], [2.328, 4.436, 23.848], [0.57, 3.796, 19.04], [2.324, 3.074, 20.162], [7.581, 9.368, 22.027], [9.25, 2.934, 20.089], [7.554, 1.986, 19.579], [6.11, 8.979, 17.524], [5.823, 1.631, 23.796], [0.923, 7.51, 17.382], [2.327, 6.879, 23.786], [9.131, 10.36, 16.536], [5.828, 6.882, 23.788], [4.077, 5.586, 23.416], [3.91, 1.847, 19.656], [4.075, 4.113, 22.028], [9.326, 9.685, 23.848], [9.33, 1.629, 23.796], [1.824, 1.593, 16.559], [8.295, 0.309, 18.712], [4.123, 9.113, 19.554], [2.326, 1.626, 23.799], [4.683, 0.033, 16.724], [5.826, 4.441, 23.842], [2.538, 4.896, 15.71], [4.476, 6.759, 18.728], [2.34, 6.297, 14.231], [2.326, 2.996, 22.323], [0.578, 6.838, 21.833], [4.079, 6.839, 21.832], [2.331, 9.684, 23.843], [5.752, 2.942, 20.198], [9.331, 6.88, 23.79], [5.278, 0.366, 19.134], [5.963, 8.28, 20.218], [0.578, 1.586, 21.841], [6.154, 1.216, 16.119], [2.151, 4.638, 17.799], [9.326, 2.998, 22.322], [2.27, 6.621, 18.551], [4.075, 1.587, 21.841], [5.831, 8.25, 22.314], [7.072, 2.941, 17.925], [4.081, 0.334, 23.423], [4.083, 9.366, 22.029], [0.491, 5.852, 19.313], [9.64, 6.48, 17.734], [0.578, 4.113, 22.031], [2.069, 8.519, 15.506], [9.817, 4.43, 17.541], [6.1, 5.762, 19.967], [2.89, 0.578, 12.614], [4.116, 3.984, 15.323], [7.197, 3.639, 15.328], [0.602, 10.414, 16.406], [0.541, 10.38, 19.763], [5.615, 4.424, 13.732], [3.412, 2.012, 11.05], [3.222, 6.664, 16.587], [8.111, 5.817, 12.052], [8.619, 9.637, 14.86], [8.906, 8.547, 17.435], [3.182, 6.844, 12.168], [3.372, 9.166, 17.717], [9.566, 3.974, 15.139], [2.796, 0.198, 19.98], [8.087, 7.61, 14.345], [7.766, 6.659, 18.734]]}, "structure_after_r2SCAN": {"cell_angstrom": [10.5, 10.5, 29.0], "elements": "O O O Si O Si O Si O O O Si Si O Si O Si O O Si O O O Si Si O O O Si Si O Si O Si O Si O Si O Si O O Si O Si O O O O Si O O O O O O O O O O Si O Si O Si O O O O O Si O O O O O Hf O Hf Hf Hf Hf O O O O Hf O O Hf O O Hf O O Hf O O Hf O O O Hf O O O O Hf O Hf Hf O O O Hf O Hf O Hf O Hf O O Hf O O O O O O O O O O Hf Hf O Hf O Hf O O Hf O Pr O Pr Pr O O O Pr Pr O O O O O Pr O Pr O Pr O", "tags": "00010110010111000001011011011100011010101001101101001010110000110101000111112111221121212222221222112111212122122211121211122221211211212212211211111111111111111111", "positions_angstrom": [[5.747, 2.725, 7.496], [1.735, 3.892, 5.527], [0.318, 4.396, 7.674], [6.169, 3.126, 9.002], [6.294, 5.914, 7.356], [6.855, 6.573, 11.304], [2.06, 3.891, 9.667], [0.259, 4.372, 6.046], [9.318, 0.576, 5.265], [8.671, 1.514, 15.6], [5.131, 6.697, 5.26], [0.098, 8.556, 11.633], [0.887, 4.844, 9.138], [10.229, 4.549, 12.843], [8.843, 1.992, 5.926], [10.344, 5.91, 5.643], [7.461, 5.685, 8.458], [9.013, 8.357, 5.905], [1.593, 8.544, 7.629], [5.791, 9.174, 11.375], [6.5, 4.325, 5.305], [5.588, 8.937, 9.75], [9.493, 9.707, 11.664], [5.953, 2.95, 5.907], [1.602, 7.902, 9.07], [4.316, 8.552, 14.923], [3.918, 0.04, 8.492], [10.156, 5.125, 10.216], [9.676, 5.502, 11.738], [4.272, 8.973, 8.825], [9.634, 3.344, 5.436], [9.035, 6.769, 6.107], [1.346, 0.962, 8.298], [3.445, 3.477, 10.526], [5.428, 6.102, 11.794], [6.416, 5.857, 5.726], [0.452, 8.399, 10.046], [2.049, 9.017, 6.147], [6.734, 1.887, 9.858], [10.226, 0.905, 8.328], [7.174, 6.573, 9.744], [4.352, 7.884, 7.599], [3.193, 3.701, 6.255], [1.646, 6.3, 9.047], [7.118, 2.072, 15.795], [0.735, 9.336, 5.289], [3.028, 8.358, 9.749], [6.411, 0.087, 11.707], [9.304, 1.963, 7.494], [6.9, 1.606, 11.462], [8.743, 6.346, 7.68], [9.842, 10.011, 7.602], [9.979, 7.105, 12.095], [4.4, 3.028, 5.342], [4.358, 8.968, 12.06], [3.531, 5.275, 6.736], [4.847, 3.823, 9.653], [3.437, 4.43, 11.833], [7.236, 1.981, 5.59], [2.794, 10.474, 6.254], [9.833, 9.723, 6.002], [7.792, 6.409, 5.152], [9.777, 0.817, 11.468], [8.468, 1.665, 11.942], [3.943, 6.858, 6.362], [9.829, 1.03, 9.857], [7.516, 4.09, 8.775], [0.63, 1.164, 12.224], [2.828, 7.73, 5.549], [3.059, 2.506, 7.377], [2.815, 0.906, 7.607], [6.973, 8.102, 11.872], [3.696, 1.455, 17.071], [6.234, 6.355, 15.027], [2.529, 7.976, 19.551], [1.262, 2.972, 15.078], [0.639, 5.438, 22.854], [5.994, 2.583, 12.295], [7.676, 8.543, 18.531], [4.95, 7.166, 16.244], [2.39, 8.102, 21.749], [7.638, 5.439, 22.854], [2.889, 0.274, 14.793], [1.467, 8.766, 12.48], [7.64, 6.691, 21.27], [9.378, 8.33, 19.527], [9.388, 8.102, 21.752], [9.769, 6.063, 15.39], [7.637, 3.967, 21.466], [5.886, 2.851, 21.756], [0.638, 9.217, 21.466], [9.387, 4.291, 23.281], [7.64, 0.186, 22.86], [7.636, 1.44, 21.278], [0.828, 1.678, 17.862], [0.639, 0.185, 22.86], [5.893, 9.539, 23.281], [2.388, 4.288, 23.283], [0.474, 3.488, 18.727], [2.45, 2.988, 19.607], [7.641, 9.22, 21.462], [9.201, 2.724, 19.561], [7.456, 1.623, 19.057], [5.763, 8.817, 17.18], [5.883, 1.483, 23.232], [0.831, 7.58, 17.339], [2.387, 6.731, 23.221], [9.205, 10.147, 16.068], [5.888, 6.734, 23.224], [4.137, 5.438, 22.852], [4.004, 1.755, 19.132], [4.135, 3.965, 21.464], [9.386, 9.537, 23.284], [9.39, 1.481, 23.232], [1.861, 1.472, 16.211], [8.337, 0.004, 18.12], [4.292, 9.088, 18.979], [2.386, 1.478, 23.234], [4.557, -0.222, 15.98], [5.886, 4.293, 23.278], [2.337, 4.77, 15.247], [4.458, 6.405, 18.173], [2.231, 6.278, 13.837], [2.386, 2.848, 21.758], [0.638, 6.69, 21.268], [4.139, 6.691, 21.268], [2.391, 9.536, 23.279], [5.811, 2.934, 19.638], [9.391, 6.732, 23.226], [5.597, 0.313, 19.024], [5.995, 8.049, 19.668], [0.638, 1.438, 21.276], [6.13, 0.851, 15.396], [2.03, 4.469, 17.268], [9.386, 2.85, 21.757], [2.272, 6.352, 18.161], [4.135, 1.439, 21.276], [5.891, 8.102, 21.749], [6.961, 2.46, 17.351], [4.141, 0.186, 22.859], [4.143, 9.218, 21.465], [0.505, 5.572, 18.922], [9.661, 6.214, 17.456], [0.638, 3.965, 21.466], [1.855, 8.349, 15.123], [9.723, 4.19, 17.221], [6.114, 5.507, 19.52], [2.778, 0.435, 12.348], [4.003, 3.978, 15.059], [7.154, 3.4, 14.887], [0.66, 10.199, 16.318], [0.888, 9.591, 18.796], [5.518, 4.376, 13.476], [3.389, 1.908, 10.806], [2.97, 6.567, 16.189], [7.999, 5.618, 12.022], [9.298, 9.339, 14.317], [8.572, 8.26, 16.682], [3.169, 6.797, 11.882], [3.231, 9.196, 17.234], [9.515, 3.711, 14.852], [2.959, 0.086, 19.416], [8.244, 7.374, 14.294], [7.762, 6.404, 18.234]]}, "notes_on_the_results": {"known_limit": "Where our DFT code holds a lanthanide's 4f shell in the core, it uses pslibrary's PAW files with an added f projector. That projector was set by agreement with VASP, so a repeat in VASP isn't wholly independent. "}, "run_times": ["melt and quench of 2 cells with the learned potential PET-MAD, 64 runs (164 atoms): 1,977 to 4,476 s each on 4 vCPUs (AMD EPYC, Intel Xeon).", "r²SCAN relaxation in our DFT code, 128 runs (164 atoms): 141 to 1,120 s each on 16 vCPUs (AMD EPYC, Intel Xeon).", "HSE06 single point in our DFT code, 4 runs (164 atoms): 504 to 854 s each on 16 vCPUs (AMD EPYC, Intel Xeon)."]}